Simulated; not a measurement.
{"formula": "Ba6Sb3As", "space_group": "P2_1/c", "property": "band gap", "method": {"name": "HSE06, without phonons or spin–orbit coupling, but for the values that name the coupling", "program": "dft", "known_error": "In our tests on 150 semiconductors to which it gave 1 to 4 eV, HSE06 missed the measured gap by 0.3 eV on average, and was up to about 1 eV too narrow in ionic ones."}, "notes": ["The change that spin–orbit coupling makes to the gap is from HSE06 made self-consistent with it.", "In our tests on 16 gaps under 4 eV, HSE06 with the coupling was 0.2 eV narrower than measured on average, and it can be 1 eV narrower in an ionic crystal."], "structure": {"cell": {"a": 8.447, "b": 9.091, "c": 14.573, "beta": 125.28}, "sites": [["Ba", "4e", 0.1226, 0.1811, 0.431], ["Ba", "4e", 0.2501, 0.6938, 0.427], ["Ba", "4e", 0.4059, 0.0765, 0.2571], ["Sb", "2a", 0, 0, 0], ["Sb", "4e", 0.2208, 0.081, 0.749], ["As", "2d", 0.5, 0, 0.5]], "relaxed_in": "r²SCAN+rVV10", "starting_structure": "a calculated one from the Alexandria database"}, "values": {"band_gap_eV": 1.36, "gap_type": "direct", "valence_top_at": "Γ", "conduction_bottom_at": "Γ", "least_direct_gap_eV": 1.36, "band_gap_with_spin_orbit_eV": 1.27, "least_direct_gap_with_spin_orbit_eV": 1.27}, "ground_state": {"method": "r²SCAN+rVV10", "program": "dft", "energy_above_hull_meV_per_atom": 67, "band_gap_eV": 1.1, "band_gap_with_spin_orbit_eV": 1.04, "magnetic_order": "none"}, "run_times": {"this_property": ["HSE06 single point with band energies (20 atoms, 8 k-points, bands at 6 k-points): 39 s on 32 vCPUs (AMD EPYC).", "HSE06 single point (20 atoms, 4 k-points): 20 s on 32 vCPUs (AMD EPYC).", "HSE06+SOC single point (20 atoms, 4 k-points): 48 s on 32 vCPUs (AMD EPYC).", "Together these used 57 vCPU-minutes."]}}